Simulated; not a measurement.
{"formula": "ErCrO4", "space_group": "I4_1/a", "property": "lattice thermal conductivity", "of": {"temperature_K": 300}, "method": {"name": "the phonons' Boltzmann equation with three-phonon, four-phonon and isotope scattering but none by spins, and wave-like tunnelling between branches, on forces from r²SCAN+U", "program": "Our DFT code, phono3py 4.13 and FourPhonon 1.3, with our own scripts for the force constants", "known_error": "Our test against measurement left out runs that failed such a check."}, "notes": ["The crystal is taken as perfectly ordered, and any mixing of its elements on one kind of site, as in a solid solution, would usually lower the conductivity, and greatly if their masses differ widely.", "The forces are those of the antiferromagnetic state that was calculated, at 0 K. Heat that the spins carry is left out, and so is their scattering of phonons. That scattering would lower the lattice's part, above all where the spins are disordered. In our test at 300 K, MnF₂, MnO and MnTe, and NiO and Fe₂O₃ with a U, came out at 0.7 to 1.4 times their measured conductivities, but Cr₂O₃ at 3.4 times.", "The 4f levels of Er, which scatter phonons and hold heat in a real crystal, are left out.", "Wavevectors q are in the reciprocal axes of the conventional cell.", "Our tests of these vibrations against measurement had no crystal with a partly filled 4f shell in the core.", "The remaining notes are on the crystal's structure and ground state.", "A real form can lie above another if it is made at high pressure or temperature. DFT can also misrank two forms, as r²SCAN puts rutile above anatase, and hcp Co above bcc.", "Er is calculated as trivalent, with its 4f electrons held in the core, so their moment and levels are left out. Its PAW file is pslibrary's, regenerated with an added f projector that was set by agreement with VASP.", "r²SCAN+U can choose the wrong magnetic order, or give one to a crystal that really has none."], "caution": "Some of these results are doubtful; see the notes after them.", "values": {"conductivity_W_per_m_K": null}, "structure": {"origin_choice": 2, "cell": {"a": 4.963, "c": 11.11}, "sites": [["Er", "4a", 0, 0.25, 0.125], ["Cr", "4b", 0, 0.25, 0.625], ["O", "16f", 0.1458, 0.0085, 0.297]], "relaxed_in": "r²SCAN+U (U = 1 eV on Cr)", "starting_structure": "a calculated one from the Materials Project"}, "ground_state": {"method": "r²SCAN+U", "program": "our DFT code", "energy_above_hull_meV_per_atom": 10, "magnetic_order_without_4f_moments": "antiferromagnetic", "kind_of_order_is_decided_in_this_method": false}, "notes_on_the_results": {"notes": ["The conductivity isn't settled, since the fitted force constants miss the harmonic forces by 5.6%, where the limit is 5%. That is a failure of the fit, which in a magnet or a metal can come of the electrons changing their state as the atoms move.", "The solution itself came to 6.45 W/(m K), as a mean over directions. That and the figures below may be far off, and count as no values. The force constants were fitted to the forces in 118 randomly displaced supercells, with Born charges found by perturbation theory in our DFT code with PBEsol+U, on the crystal as relaxed in that, with a U of 2.8 eV on Cr.", "By direction, the solution came to 7.01 W/(m K) in the plane of a and b, and 5.33 along c.", "The heat capacity is 2.72 MJ/(m³ K). In displacements as large as classical thermal motion's, the cubic forces are 15% of the harmonic ones. The strongest bonds set that figure, which says little of a loosely held atom. Over all the modes, most of which carry little heat, the phonons' widths are on average 1.6% of their frequencies. Four-phonon collisions make 3% of the scattering of those that carry the heat.", "Half of the heat is carried by phonons below 58 cm⁻¹, and nine tenths below 253, in a spectrum that reaches 899 and whose widest gap runs from 510 to 677. Half is carried by free paths of over 36 nm, in modes that hold 0.79% of the heat capacity. Half is carried by phonons that are faster than 3.0 km/s, and half by those that live longer than 11 ps. These medians follow whichever modes still carry the heat, so more scattering can raise them.", "By frequency, in steps of 50 cm⁻¹ from zero, the shares of the heat are 40, 33, 9, 4, 4, 3, 2 and 1%, with 4% above 400. By branch, counted from the lowest at each wavevector, the first 6 carry 26, 27, 22, 2, 2 and 3%, and the other 30 together 18%.", "These are the 8 modes with the largest shares of the heat on this mesh of 810 wavevectors, each with its number of equivalent wavevectors, its frequency, speed and lifetime, and their joint share: branch 3 at q = (1/9, 0, 0), ×4, 48 cm⁻¹, 6.3 km/s, 35 ps, 6.8%; branch 2 at q = (1/9, 0, 0), ×4, 24 cm⁻¹, 4.0 km/s, 74 ps, 5.9%; branch 2 at q = (1/9, 0, 1/5), ×8, 33 cm⁻¹, 3.4 km/s, 41 ps, 3.6%; branch 1 at q = (1/9, 0, 1/5), ×8, 28 cm⁻¹, 3.0 km/s, 50 ps, 3.6%; branch 3 at q = (1/9, 0, 1/5), ×8, 57 cm⁻¹, 5.7 km/s, 13 ps, 3.3%; branch 3 at q = (0, 0, 1/5), ×2, 35 cm⁻¹, 5.7 km/s, 52 ps, 3.0%; branch 1 at q = (1/9, 1/9, 0), ×4, 31 cm⁻¹, 3.6 km/s, 46 ps, 2.5%; branch 1 at q = (1/9, 1/9, 1/5), ×8, 35 cm⁻¹, 3.0 km/s, 32 ps, 2.0%. The modes nearest Γ also stand for the longer waves that the mesh misses, so their shares, and those of the lowest frequencies, depend on the mesh.", "It would be 3% higher without four-phonon scattering, the same with one isotope of each element, and the same by relaxation times, which treat every collision as resisting the flow. Tunnelling between modes gives 5% of it, or 0.32 W/(m K), which is left out of the shares of the heat above. Our own correction for the longest sound waves, which phono3py's mesh samples poorly, gives 14% of the conductivity. In grains of 100 nm, whose walls scatter every phonon, it is 4.30 W/(m K), or 67% as much. That includes 0.32 W/(m K) of tunnelling, which was calculated again with the walls' scattering added to the modes' widths. Of the heat in those grains, tunnelling aside, half is carried below 80 cm⁻¹ and nine tenths below 319, and the lowest three branches carry 63%. With tunnelling, the conductivity within such a grain is 4.63 W/(m K) along a, 4.63 along b and 3.64 along c. Tunnelling isn't calculated again for the mean values without four-phonon scattering and with one isotope of each element, but is held at 0.32 W/(m K).", "By the fitted force constants, the lowest optical mode at Γ is 117 cm⁻¹, moving the atoms mostly perpendicular to c, with 93% of its kinetic energy on Er; and the lowest mode of the waves that double the cell, at the zone-boundary point q = (0, 0, 1), is 74 cm⁻¹, moving the atoms mostly perpendicular to c, with 74% of its kinetic energy on Er, 13% on Cr and 12% on O. A mode can be low because its atoms are heavy, so these shares needn't show which atom is held most loosely.", "A separate calculation of its harmonic spectrum, by frozen waves, found no imaginary mode at its own wavevectors.", "The remaining notes are on the crystal's structure and ground state.", "The crystal lies 10 meV per atom above another structure of this formula, one from the Materials Project in space group I4_1/amd.", "The magnetic order is undecided, since the lowest states are too close to rank with confidence.", "The gap depends on the order: in r²SCAN+U and on the same k-points, another state, with a net moment of 1.0 μB per formula unit, has a gap that is 0.31 eV narrower.", "In our tests on oxides of tetravalent or pentavalent Cr, so narrow a gap in r²SCAN with a U was typically a quarter of HSE06's. So it may be several times too narrow, though the only one that we could set against measurement was too wide."]}, "run_times": {"this_property": ["Drawing of randomly displaced supercells: 2 s on 4 vCPUs (AMD EPYC).", "Our DFT code, r²SCAN+U single point, 122 runs (spin-polarised): from 12 s (36 atoms, 16 k-points) to 2.3 min (60 atoms, 12 k-points) on 16 vCPUs, summing to 89 min.", "Our DFT code, PBEsol+U single point, 5 runs (12 atoms, spin-polarised): from 6 s (36 k-points, light settings) to 47 s (288 k-points) on 4 vCPUs (Intel Xeon), summing to 86 s.", "Our DFT code, PBEsol+U search for the lowest filling of the orbitals, 2 runs (12 atoms, spin-polarised, light settings): 5 s (3×3×3 k-mesh) and 18 s (16 k-points) on 4 vCPUs (Intel Xeon).", "Our DFT code, PBEsol+U relaxation (12 atoms, 128 k-points, spin-polarised, 7 steps): 30 s on 16 vCPUs (AMD EPYC).", "Our DFT code, PBEsol+U single point with band energies (12 atoms, 288 k-points, bands at 143 k-points, spin-polarised): 32 s on 16 vCPUs (Intel Xeon).", "Our DFT code, PBEsol+U single point with band energies, 2 runs (12 atoms, 288 k-points, spin-polarised): 47 s (bands at 15 k-points) and 57 s (bands at 21 k-points) on 4 vCPUs (Intel Xeon).", "Our DFT code, PBEsol+U DFPT permittivity and Born charges with their ground state (12 atoms, 200 k-points, 480-point k-mesh for the field's response in a reduced basis, 800-point k-mesh for the sum of the electric susceptibility, spin-polarised): 6.9 min on 16 vCPUs (Intel Xeon).", "phono3py and FourPhonon, phonon Boltzmann transport with three-phonon scattering and randomly sampled four-phonon processes, after a fit of force constants to given forces (12 atoms, 810 three-phonon q-points): 3.1 min on 16 vCPUs (Intel Xeon).", "Together these used 27 vCPU-hours."]}}